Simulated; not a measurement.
{"formula": "DyBi2O4I", "space_group": "P4/mmm", "property": "lattice thermal conductivity", "of": {"temperature_K": 300}, "method": {"name": "the phonons' Boltzmann equation with three-phonon, four-phonon and isotope scattering, and wave-like tunnelling between branches, on forces from r²SCAN", "program": "Our DFT code, phono3py 4.13 and FourPhonon 1.3, with our own scripts for the force constants", "known_error": "In our test of r²SCAN near 300 K on 44 crystals that are bonded in three dimensions, it lay typically 13% above single crystals' measured values and 50% above polycrystals', and one in ten was off by a factor of 2."}, "notes": ["The conductivity is a mean over directions, for the perfect lattice as it is at 0 K, whether or not that survives to this temperature.", "The force constants were fitted to the forces in 90 randomly displaced supercells, with Born charges found by perturbation theory in our DFT code with r²SCAN.", "The strongest bonds set the cubic forces' share, which says little of a loosely held atom.", "The carriers' medians are weighted by the heat that each mode carries, and that of the free path needn't be the product of the other two. These medians follow whichever modes still carry the heat, so more scattering can raise them.", "The carriers' speed along a direction is only its part that way, and the figures that name no direction are of the mean.", "Branches are counted from the lowest at each wavevector.", "The phonons' mesh has 1,125 wavevectors, and a listed mode's share of the heat is that of all its equivalent wavevectors together. The modes nearest Γ also stand for the longer waves that the mesh misses, so their shares, and those of the lowest frequencies, depend on the mesh.", "Tunnelling between branches is in the conductivity, and is left out of the shares of the heat and of the medians.", "The 4f levels of Dy, which scatter phonons and hold heat in a real crystal, are left out.", "Wavevectors q are in the reciprocal axes of the conventional cell.", "The vibrations are calculated without spin–orbit coupling, which can shift them with such heavy atoms.", "Our tests of these vibrations against measurement had no crystal with a partly filled 4f shell in the core.", "The remaining notes are on the crystal's structure and ground state.", "Dy is calculated as trivalent, with its 4f electrons held in the core, so their moment and levels are left out. Its PAW file is pslibrary's, regenerated with an added f projector that was set by agreement with VASP.", "The gap in r²SCAN is typically 20 to 30% too narrow, by our tests.", "With spin–orbit coupling a gap in r²SCAN is usually too narrow, so it needn't be nearer the real one than the gap without.", "The ground state's values with spin–orbit coupling are our DFT code's without it, plus the changes that VASP finds in r²SCAN, since our DFT code can't add it with our PAW files that hold 4f electrons in the core."], "caution": "The crystal's structure or ground state is in some doubt; see the notes after the results.", "structure": {"cell": {"a": 3.907, "c": 9.677}, "sites": [["Dy", "1a", 0, 0, 0], ["Bi", "2h", 0.5, 0.5, 0.2543], ["O", "4i", 0, 0.5, 0.1414], ["I", "1b", 0, 0, 0.5]], "relaxed_in": "r²SCAN", "starting_structure": "a measured one from the Crystallography Open Database"}, "values": {"conductivity_W_per_m_K": 5.6, "conductivity_by_axis_W_per_m_K": {"a": 7.8, "b": 7.8, "c": 1.3}, "isotopically_pure_conductivity_W_per_m_K": 5.6, "conductivity_in_100_nm_grains_W_per_m_K": 4.2, "conductivity_by_axis_within_one_100_nm_grain_W_per_m_K": {"a": 5.9, "b": 5.9, "c": 0.79}, "frequency_below_which_heat_is_carried_in_100_nm_grains_cm-1": {"50%": 73, "90%": 306}, "percent_of_heat_by_the_lowest_three_branches_in_100_nm_grains": 46, "lattice_thermal_diffusivity_mm2_per_s": 2.9, "isochoric_heat_capacity_MJ_per_m3_K": 1.94, "heat_carriers": {"median_free_path_nm": 19, "median_speed_km_per_s": 1.9, "median_lifetime_ps": 11, "percent_of_heat_capacity_that_carries_half_the_heat": 4.1}, "heat_carriers_along_the_best_direction": {"median_speed_km_per_s": 1.7, "median_lifetime_ps": 11, "percent_of_heat_capacity_that_carries_half_the_heat": 2.8}, "heat_carriers_along_the_worst_direction": {"median_speed_km_per_s": 1.5, "median_lifetime_ps": 42, "percent_of_heat_capacity_that_carries_half_the_heat": 0.12}, "frequency_below_which_heat_is_carried_cm-1": {"50%": 62, "90%": 279}, "percent_of_heat_by_frequency_cm-1": {"0 to 50": 41, "50 to 100": 39, "100 to 150": 7, "150 to 200": 1, "200 to 250": 1, "250 to 300": 4, "300 to 350": 4, "over 350": 4}, "percent_of_heat_by_branch": {"1": 14, "2": 23, "3": 19, "4": 6, "5": 6, "6": 6, "7 to 24": 26}, "modes_that_carry_the_most_heat": [{"branch": 2, "at": "q = (1/15, 0, 0)", "equivalent_wavevectors": 4, "frequency_cm-1": 17, "speed_km_per_s": 2.9, "lifetime_ps": 130, "percent_of_heat": 3.4}, {"branch": 3, "at": "q = (1/15, 0, 0)", "equivalent_wavevectors": 4, "frequency_cm-1": 25, "speed_km_per_s": 4.3, "lifetime_ps": 59, "percent_of_heat": 3.3}, {"branch": 1, "at": "q = (1/15, 0, 1/5)", "equivalent_wavevectors": 8, "frequency_cm-1": 19, "speed_km_per_s": 2.0, "lifetime_ps": 95, "percent_of_heat": 2.3}, {"branch": 2, "at": "q = (1/15, 1/15, 0)", "equivalent_wavevectors": 4, "frequency_cm-1": 18, "speed_km_per_s": 2.2, "lifetime_ps": 120, "percent_of_heat": 1.6}, {"branch": 2, "at": "q = (1/15, 0, 1/5)", "equivalent_wavevectors": 8, "frequency_cm-1": 21, "speed_km_per_s": 2.5, "lifetime_ps": 41, "percent_of_heat": 1.6}, {"branch": 3, "at": "q = (1/15, 0, 1/5)", "equivalent_wavevectors": 8, "frequency_cm-1": 30, "speed_km_per_s": 3.4, "lifetime_ps": 21, "percent_of_heat": 1.5}, {"branch": 3, "at": "q = (1/15, 1/15, 1/5)", "equivalent_wavevectors": 8, "frequency_cm-1": 40, "speed_km_per_s": 3.8, "lifetime_ps": 18, "percent_of_heat": 1.4}, {"branch": 3, "at": "q = (1/15, 1/15, 0)", "equivalent_wavevectors": 4, "frequency_cm-1": 37, "speed_km_per_s": 4.2, "lifetime_ps": 29, "percent_of_heat": 1.4}], "heat_capacity_weighted_anharmonic_linewidth_percent_of_frequency": 3.0, "cubic_forces_at_classical_thermal_displacements_percent_of_harmonic": 15, "four_phonon_percent_of_heat_carrying_phonons_scattering": 12, "tunnelling_percent_of_conductivity": 4}, "ground_state": {"method": "r²SCAN", "program": "our DFT code", "energy_above_hull_meV_per_atom": 0, "magnetic_order_without_4f_moments": "none"}, "notes_on_the_results": {"notes": ["The conductivity would be 20% higher without four-phonon scattering, and 1% lower in the relaxation-time approximation.", "Our own correction for the longest sound waves, which phono3py's mesh samples poorly, gives 7% of the conductivity.", "The grains' walls are taken to scatter every phonon. The conductivity in grains includes 0.22 W/(m K) of tunnelling, which was calculated again with the walls' scattering added to the modes' widths. The values by axis within one grain include tunnelling.", "Tunnelling isn't calculated again for the mean values without four-phonon scattering and with one isotope of each element, but is held at 0.21 W/(m K).", "By the fitted force constants, the lowest optical mode at Γ is 57 cm⁻¹, moving the atoms mostly perpendicular to c, with 83% of its kinetic energy on I and 13% on Bi; and the lowest mode of the waves that double the cell, at Z, is 23 cm⁻¹, moving the atoms mostly perpendicular to c, with 67% of its kinetic energy on Bi and 25% on Dy. Under 40 cm⁻¹ the fit can be off by tens of cm⁻¹, and can hide a weak instability. A mode can be low because its atoms are heavy, so these shares needn't show which atom is held most loosely.", "A separate calculation of its harmonic spectrum, by frozen waves, found no imaginary mode at its own wavevectors.", "The remaining notes are on the crystal's structure and ground state.", "The ground state's band edges weren't searched for again with spin–orbit coupling, so its gap with that may be too wide."]}, "run_times": {"this_property": ["Drawing of randomly displaced supercells: 1 s on 4 vCPUs (AMD EPYC).", "Our DFT code, r²SCAN single point, 64 runs: from 13 s (24 atoms, 12 k-points) to 31 s (40 atoms, 2×2×2 k-mesh) on 4 vCPUs (AMD EPYC), summing to 25 min.", "Our DFT code, r²SCAN single point, 30 runs: from 9 s (40 atoms, 10 k-points) to 22 s (40 atoms, 3×3×3 k-mesh) on 16 vCPUs (AMD EPYC), summing to 6.4 min.", "Our DFT code, r²SCAN DFPT permittivity and Born charges with their ground state (8 atoms, 100 k-points, 400-point k-mesh for the field's response in a reduced basis, 864-point k-mesh for the sum of the electric susceptibility): 2.3 min on 4 vCPUs (AMD EPYC).", "phono3py and FourPhonon, phonon Boltzmann transport with three-phonon scattering and randomly sampled four-phonon processes, after a fit of force constants to given forces (8 atoms, 1,125 three-phonon q-points): 1.8 min on 16 vCPUs (AMD EPYC).", "Together these used 4.0 vCPU-hours."]}}